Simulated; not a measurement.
{"formula": "CaNi4Au8", "space_group": "I4/mmm", "property": "a calculation that gave no result", "of": {"calculation": "a calculation of field gradients", "settings": {"element": "Au", "spin_orbit": false}}, "method": {"name": "a calculation of field gradients, for the crystal as relaxed in r²SCAN", "program": "dft"}, "caution": "The crystal's structure or ground state is in some doubt; see the notes after the results.", "structure": {"cell": {"a": 8.999, "c": 5.221}, "sites": [["Ca", "2a", 0, 0, 0], ["Ni", "8f", 0.25, 0.25, 0.25], ["Au", "8i", 0.3319, 0, 0], ["Au", "8j", 0.2781, 0.5, 0]], "relaxed_in": "r²SCAN", "starting_structure": "a calculated one from the Alexandria database"}, "ground_state": {"method": "r²SCAN", "program": "dft", "energy_above_hull_meV_per_atom": 52, "magnetic_order": "antiferromagnetic", "kind_of_order_is_decided_in_this_method": false}, "notes_on_the_results": {"notes": ["The electrons settled in another state when they were calculated again.", "The remaining notes are on the crystal's structure and ground state.", "The magnetic order is undecided, since the lowest states are too close to rank with confidence. DFT often gives a metal weak moments that the real one lacks, so this one's may not be real."]}, "run_times": {"this_calculation": ["r²SCAN single point with electric field gradients, with its SCF unconverged, 6 runs (26 atoms, spin-polarised, 800 eV cutoff): from 6.2 min (128 k-points) to 54 min (224 k-points) on 16 vCPUs, summing to 2.2 h.", "r²SCAN single point with electric field gradients, 3 runs (26 atoms, spin-polarised, 800 eV cutoff): from 11 min (128 k-points) to 30 min (224 k-points) on 32 vCPUs, summing to 60 min.", "Together these used 66 vCPU-hours."]}}